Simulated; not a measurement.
{"formula": "LiAg2PS4", "space_group": "I-4", "property": "band gap", "method": {"name": "HSE06, without phonons or spin–orbit coupling, but for the values that name the coupling", "program": "dft", "known_error": "In our tests on 80 compounds of Cu or Ag, HSE06 missed the measured gap by 0.35 eV on average, and was usually too narrow."}, "notes": ["HSE06's band edges were sought on its k-mesh, at points where the ground state's bands lie at or near their edges, and where its own levels pointed to a narrower gap. So a place that symmetry doesn't fix is usually taken from those bands, and is only rough.", "Coordinates of k are in the reciprocal axes of the conventional cell."], "structure": {"cell": {"a": 5.622, "c": 10.518}, "sites": [["Li", "2a", 0, 0, 0], ["Ag", "2b", 0, 0, 0.5], ["Ag", "2c", 0, 0.5, 0.25], ["P", "2d", 0, 0.5, 0.75], ["S", "8g", 0.2004, 0.2804, 0.8642]], "relaxed_in": "r²SCAN", "starting_structure": "a calculated one from the Alexandria database"}, "values": {"band_gap_eV": 2.87, "gap_type": "indirect", "valence_top_at": "near k = (0.55, 0.04, 0)", "conduction_bottom_at": "Γ", "least_direct_gap_eV": 3.24, "least_direct_gap_at": "zone-boundary point k = (0.5, 0.5, 0)", "band_gap_with_spin_orbit_eV": 2.85}, "ground_state": {"method": "r²SCAN", "program": "dft", "energy_above_hull_meV_per_atom": 9, "band_gap_eV": 2.13, "magnetic_order": "none"}, "notes_on_the_results": {"notes": ["The gap with spin–orbit coupling is HSE06's, less the 0.02 eV that the coupling takes from the gap in r²SCAN on this structure."]}, "run_times": {"this_property": ["HSE06 single point with band energies (8 atoms, 4×4×4 k-mesh, bands at 1 k-point): 13 s on 16 vCPUs (Intel Xeon).", "r²SCAN+SOC single point with band energies (8 atoms, 4×4×4 k-mesh, with a search for the band edges over many further k-points): 17 s on 16 vCPUs (Intel Xeon).", "Together these used 8.0 vCPU-minutes.", "Of these, the runs added for a study of the band edges with spin–orbit coupling (methods run: r²SCAN+SOC) used 4.5 vCPU-minutes.", "A calculation may also rest on runs that weren't added for it."]}}